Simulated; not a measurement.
{"step": "SiH* → H* + Si*", "face": "Ir(100)", "about": "Part of a network of reactions for the thermal atomic layer deposition of Ir on itself. The slab was cut from the crystal at rev-vdW-DF2's lattice (a = 3.859 Å), and is 7.7 Å thick, with its lowest 60% of atoms held. In rev-vdW-DF2 its surface energy is 22% above that of the lowest face that was tried, (111). In rev-vdW-DF2's tests of this slab with Cl, CO and an adatom, a finer k-mesh than the energies' moved an energy of adsorption by up to 0.009 eV (0.5%), a wider cell (where the site was the same) by 0.02 eV (0.9%), and more held layers by 0.06 eV (3.3%), where the percentages are of those energies' mean size. This face is as it was cut. A real clean Ir(100) takes on a denser, nearly hexagonal top layer, which many adsorbates undo, and which wasn't calculated.", "method": "Plane-wave PAW DFT in our DFT code. rev-vdW-DF2 made the structures and vibrations, from starts that learned potentials proposed, and r²SCAN+rVV10, optB88-vdW and RPBE are single points on those structures. optB88-vdW is close kin to rev-vdW-DF2, so their agreement shows little, and RPBE has no dispersion, so it binds large fragments too weakly. A star marks what is adsorbed. Each fragment is alone in its cell on a clean face, where a film that grows is crowded and rough. Energies are electronic, with no zero-point energy unless they say so. The slab is Ir80, with its lowest 48 atoms held, in a cell of 1.19 nm² by 25 Å, with a dipole correction. Its k-mesh is 2×2 shifted for structures and 3×3 shifted for energies, which are extrapolated from a Gaussian smearing of 0.2 eV. Each energy had a search for lower electronic states. rev-vdW-DF2's also tested for a magnet, and the other methods have spin only where it found one. Wavenumbers are with the slab held still, so by the reduced mass the stretch of a bond to one of its atoms is too low, by up to about half where that atom is much the lighter. Reactants and products are each at their lowest found, and apart, from runs that aren't among those timed here. Atoms count as bonded within 1.22 times the sum of their covalent radii plus 0.1 Å, and hollows of different stacking aren't told apart.", "search": "The learned potential PET-MAD began 18 scans and 40 guesses with the bonds half made, and refined the lowest, which it also tried at 24 other places. Another learned potential climbed from 32 copies of the lowest tops. DFT tried 1 of the lowest paths, and a lower one may exist. Moves between sites and conformers are taken to be faster than the step. One calculator jumped between all these structures, which is the likely cause of any warning on its trajectory's energy.", "known_errors": ["Against 15 barriers of small molecules on Ru, Rh, Ir and NiAl, derived from measurements (three are those of functionals that match molecular beams, one of them RPBE), the mean absolute error was 0.41 eV (46% of the mean size) in rev-vdW-DF2, 0.50 (55%) in r²SCAN+rVV10, 0.35 (39%) in optB88-vdW and 0.16 (18%) in RPBE. On average rev-vdW-DF2 put the 7 from the gas 0.56 eV (77%) too low, the 5 splittings on the surface 0.29 eV (31%) too low and the 3 recombinations 0.28 eV (22%) too high. In rev-vdW-DF2, 29 differences between them of over 0.2 eV (0.87 on average) were 58% off, and 86% had the right sign. So rev-vdW-DF2 missed our pass mark (0.2 eV and 25%, with differences under 50% off and 85% right in sign). RPBE met it. Trends between faces are barely tested. No measured case had a halogen, a precursor or a large ligand, or was on Mo or a silicide.", "A random 162 steps were searched again on PET-MAD alone, about three times as hard and from another seed. In rev-vdW-DF2 its top was over 0.1 eV lower (about 14% of a typical barrier) in 24, and that much higher in 11. Only 10 of the lower ones were converged saddles that lead to the products, and those were at most 0.5 eV lower.", "As a test of the program alone, VASP made r²SCAN+rVV10 single points on the same structures for 1099 steps of smaller fragments without spin. Its barriers differed from our DFT code's by a mean 0.004 eV (0.6% of their mean size), and by at most 0.03."], "outcome": "The top is a saddle that was converged on DFT's forces, with a negative curvature along its mode. DFT relaxations from its two sides gave the structures before and after it. Those could stop at 0.05 eV/Å, so either may be a shelf and no true minimum.", "top_above_the_reactants_eV": {"rev-vdW-DF2": 0.8, "r²SCAN+rVV10": 0.86, "optB88-vdW": 0.82, "RPBE": 0.85, "range": "0.06 eV, 7% of their mean size (0.06 eV without RPBE)"}, "reaction_energy_eV": {"rev-vdW-DF2": -0.14, "r²SCAN+rVV10": -0.15, "optB88-vdW": -0.09, "RPBE": -0.04, "range": "0.11 eV, 105% of their mean size (0.06 eV without RPBE)", "signs": "agree"}, "rates": {"about": "By transition-state theory, at kT/h over the highest in free energy of the top and the two sides, with no tunnelling, diffusion or count of equivalent paths. Where two fragments meet, a constant is per site, and is to be multiplied by both coverages. The adsorbate's atoms vibrate harmonically on a rigid slab, with imaginary modes and those under 50 cm⁻¹ raised to that, which understates the entropy of what is loosely bound.", "°C": [200, 300, 400], "forward": {"rev-vdW-DF2_zero_point_change_to_the_top_eV": -0.06, "rev-vdW-DF2_prefactor_over_the_top_at_300_°C_per_s": "9.1e+12", "log10_rate_constant_per_s": {"rev-vdW-DF2": [5.0, 6.4, 7.4], "r²SCAN+rVV10": [4.3, 5.9, 7.0], "optB88-vdW": [4.8, 6.2, 7.3], "RPBE": [4.5, 6.0, 7.1], "range": [0.7, 0.5, 0.4], "range_without_RPBE": [0.7, 0.5, 0.4]}}, "backward": {"rev-vdW-DF2_zero_point_change_to_the_top_eV": -0.02, "rev-vdW-DF2_prefactor_over_the_top_at_300_°C_per_s": "9.7e+12", "log10_rate_constant_per_s": {"rev-vdW-DF2": [3.2, 4.9, 6.2], "r²SCAN+rVV10": [2.4, 4.3, 5.6], "optB88-vdW": [3.4, 5.1, 6.3], "RPBE": [3.7, 5.4, 6.6], "range": [1.3, 1.1, 1.0], "range_without_RPBE": [1.0, 0.8, 0.7]}}}, "in_rev-vdW-DF2": {"apart": {"SiH*": "Si to 4 Ir", "H*": "H to 2 Ir", "Si*": "Si to 4 Ir"}, "along_the_path": {"before": {"eV_against_the_top_on_the_structures_mesh": -0.78, "parting_Si1–H2_Å": 1.5, "bonded": "Si to 4 Ir"}, "top": {"eV_against_the_top_on_the_structures_mesh": 0.0, "parting_Si1–H2_Å": 1.56, "bonded": "Si to 4 Ir"}, "after": {"eV_against_the_top_on_the_structures_mesh": -0.91, "parting_Si1–H2_Å": 3.19, "bonded": "Si to 4 Ir; H to 2 Ir"}}, "at_the_top": {"bonds_to_the_slab_Å": {"Si1–Ir(s)": [2.4, 2.41, 2.41, 2.43]}, "own_bonds_Å": {"Si1–H2": 1.56}, "bader_charge_e": 0.82, "bader_charges_e": {"Si1": 1.28, "H2": -0.46}, "work_function_eV": {"clean": 5.81, "with_it": 5.6}, "d_band_centre_of_the_bonded_atoms_when_clean_eV": -2.02, "largest_move_of_a_slab_atom_Å": 0.11, "wavenumbers_cm-1": "842i 246 275 305 493 1781", "structure_Å": "Si1 0.00 0.00 1.45; H2 -0.95 0.95 2.25; Ir(s) -1.40 -1.37 0.04; Ir(s) -1.43 1.43 0.09; Ir(s) 1.39 -1.39 0.06; Ir(s) 1.37 1.40 0.04"}}, "run_times": ["a search for a fragment's poses with the learned potential PET-MAD (82 atoms): 106 s on 16 vCPUs (AMD EPYC).", "a search for a step's saddles with the learned potential PET-MAD (82 atoms): 630 s on 16 vCPUs (Intel Xeon).", "rev-vdW-DF2 search for a saddle and its ends in our DFT code, with the learned potential PET-MAD choosing the steps (82 atoms): 852 s on 16 vCPUs (AMD EPYC).", "rev-vdW-DF2 relaxation of a slab in our DFT code (80 atoms): 58 s on 16 vCPUs (Intel Xeon).", "rev-vdW-DF2 single point on a slab in our DFT code, with a search for lower electronic states, 3 runs (80 to 82 atoms): 29 to 641 s each on 16 vCPUs (AMD EPYC).", "r²SCAN+rVV10 single point on a slab in our DFT code, with a search for lower electronic states, 2 runs (80 to 82 atoms): 193 to 347 s each on 16 vCPUs (AMD EPYC).", "optB88-vdW single point on a slab in our DFT code, with a search for lower electronic states, 2 runs (80 to 82 atoms): 49 to 104 s each on 16 vCPUs (AMD EPYC, Intel Xeon).", "RPBE single point on a slab in our DFT code, with a search for lower electronic states, 2 runs (80 to 82 atoms): 56 to 74 s each on 16 vCPUs (AMD EPYC).", "searches for saddles and their ends with a learned potential, and not DFT (82 atoms): 16 s on one shared H100.", "rev-vdW-DF2 force constants of an adsorbate by finite differences in our DFT code (82 atoms): 763 s on 16 vCPUs (Intel Xeon)."]}